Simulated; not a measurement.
{"formula": "BaNi2Zn", "space_group": "R-3m", "property": "Bader charges", "method": {"name": "r²SCAN, with Bader's analysis of the density", "program": "our DFT code", "known_error": "In our tests on over 100 crystals, our DFT code's and VASP's mean charges of an element differed by 0.01 e in the median, and by about 0.3 e at most, in perchlorates, where our DFT code's match a calculation with all the electrons."}, "notes": ["A Bader charge is not an oxidation state: in a salt it's usually smaller, and in an alloy it also counts how the atoms share the space.", "Our own script averages the atoms' charges, and gives any maximum of the density on a bond between two like atoms of a non-metal or metalloid to those atoms.", "Electrons between the atoms, as in an electride, count as an atom's unless the density has a maximum there."], "structure": {"cell": {"a": 4.203, "c": 16.172}, "sites": [["Ba", "3a", 0, 0, 0], ["Ni", "6c", 0, 0, 0.1803], ["Zn", "3b", 0, 0, 0.5]], "relaxed_in": "r²SCAN", "starting_structure": "a calculated one from the Open Quantum Materials Database"}, "values": {"mean_charges_e": {"Ba": 1.13, "Ni": -0.5, "Zn": -0.13}, "mean_basin_volumes_Å3": {"Ba": 29.1, "Ni": 17.6, "Zn": 18.1}}, "ground_state": {"method": "r²SCAN", "program": "our DFT code", "energy_above_hull_meV_per_atom": 0, "magnetic_order": "none"}, "run_times": {"this_property": ["Our DFT code, r²SCAN single point with Bader charges (4 atoms, 2,560 k-points): 24 s on 4 vCPUs (AMD EPYC)."]}}